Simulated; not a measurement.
{"formula": "Ni7IrZn4", "space_group": "P-1", "property": "relaxed structure and formation energy", "method": {"name": "r²SCAN", "program": "dft", "known_error": "On alloys and other crystals with few anions or none in our tests, it missed measured formation enthalpies by 0.05 eV per atom and volumes by 1.5% on average. Its competing phases and elements may have used any of our builds. Put on one zero, their energies agreed within 0.13 meV per atom in nine of ten, but about one magnetic run in fifty ended in another state."}, "notes": ["A learned potential took the relaxation's first steps, and DFT finished it. No distortion of lower symmetry was looked for, except any that an order of spins or orbitals brings, so the crystal may be unstable against one.", "The values with spin–orbit coupling rest on a further run, with no atom moved. All the others leave it out.", "The hull is built from a list of measured and predicted phases of these elements, in the same method. Most of those were relaxed by a learned potential and then loosely by DFT, which in a few left the potential's cell as it was.", "In our tests the cohesive energies of 22 transition metals missed by 0.4 eV per atom on average, and a compound carries its elements' errors in proportion.", "The states at the Fermi level are averaged over about 0.1 eV.", "A label such as Ni1 counts that element's sites, in the structure's order.", "The formation energy is relative to ferromagnetic fcc Ni, fcc Ir and hcp Zn.", "Our list of phases has no other structure of this formula, so none was compared."], "structure": {"cell": {"a": 4.417, "b": 5.037, "c": 6.659, "alpha": 79.7, "beta": 72.03, "gamma": 89.91}, "sites": [["Ni", "1a", 0, 0, 0], ["Ni", "2i", 0.1677, 0.4192, 0.3345], ["Ni", "2i", 0.3313, 0.8319, 0.6663], ["Ni", "2i", 0.497, 0.7465, 0.9976], ["Ir", "1c", 0, 0.5, 0], ["Zn", "2i", 0.1746, 0.9268, 0.3284], ["Zn", "2i", 0.3339, 0.3295, 0.6659]], "relaxed_in": "r²SCAN", "before_relaxation": {"source": "a calculated one from the Alexandria database", "space_group": "P-1", "cell": {"a": 4.475, "b": 5.105, "c": 6.755, "alpha": 79.5, "beta": 72.07, "gamma": 89.82}, "sites": [["Ni", "1a", 0, 0, 0], ["Ni", "2i", 0.1669, 0.4206, 0.3343], ["Ni", "2i", 0.3313, 0.8308, 0.6665], ["Ni", "2i", 0.4962, 0.746, 0.9976], ["Ir", "1c", 0, 0.5, 0], ["Zn", "2i", 0.1751, 0.928, 0.3281], ["Zn", "2i", 0.3332, 0.3292, 0.6663]]}}, "values": {"formation_energy_eV_per_atom": -0.133, "energy_above_hull_meV_per_atom": 39, "cohesive_energy_eV_per_atom": 3.93, "band_gap_eV": 0.0, "states_at_fermi_level_per_eV_per_atom": 0.75, "unenhanced_sommerfeld_coefficient_mJ_per_K2_per_mol_of_atoms": 1.77, "density_g_per_cm3": 10.37, "volume_Å3_per_atom": 11.53, "magnetic_order": "none", "formation_energy_with_spin_orbit_eV_per_atom": -0.137, "band_gap_with_spin_orbit_eV": 0.0, "states_at_fermi_level_with_spin_orbit_per_eV_per_atom": 0.75, "dimensions_of_bonding": 3, "is_polar": false, "nearest_neighbours_Å": {"Ni–Ni": 2.48, "Ni–Zn": 2.49, "Ni–Ir": 2.52}, "neighbours": {"Ni1": "4 Zn (2 at 2.50 and 2 at 2.56 Å), 2 Ir at 2.52 Å and 6 Ni (2 at 2.53, 2 at 2.54 and 2 at 2.57 Å) [cuboctahedron]", "Ni2 and Ni3": "6 Zn at 2.49 to 2.62 Å, 5 Ni at 2.50 to 2.57 Å and 1 Ir at 2.52 to 2.56 Å [cuboctahedron]", "Ni4": "7 Ni at 2.48 to 2.57 Å, 3 Zn (1 at 2.51, 1 at 2.54 and 1 at 2.55 Å) and 2 Ir at 2.52 and 2.55 Å [cuboctahedron]", "Ir": "10 Ni (6 at 2.52, 2 at 2.55 and 2 at 2.56 Å) and 2 Zn at 2.55 Å [cuboctahedron]", "Zn1": "9 Ni at 2.49 to 2.62 Å and 3 Zn (1 at 2.53, 1 at 2.56 and 1 at 2.58 Å) [cuboctahedron]", "Zn2": "8 Ni at 2.50 to 2.56 Å, 3 Zn (1 at 2.53 and 2 at 2.58 Å) and 1 Ir at 2.55 Å [cuboctahedron]"}, "lowest_mixture_of_other_formulas": [{"formula": "NiZn", "space_group": "P4/mmm", "share_of_atoms": 0.667, "formation_energy_eV_per_atom": -0.254, "structure_is_from": "the Materials Project"}, {"formula": "NiIr", "space_group": "I4_1/amd", "share_of_atoms": 0.167, "formation_energy_eV_per_atom": -0.021, "structure_is_from": "Alexandria"}, {"formula": "Ni", "share_of_atoms": 0.167}], "energy_above_that_mixture_meV_per_atom": 39}, "notes_on_the_results": {"notes": ["Weak moments appear on a coarse mesh of k-points, but not on the finest."]}, "run_times": {"relaxation_and_ground_state": ["The learned potential PET-OMat, first guess at the structure, which DFT may not use (12 atoms): 7 s on 4 vCPUs (AMD EPYC).", "r²SCAN single point (12 atoms, 72 k-points, spin-polarised): 77 s on 4 vCPUs (Intel Xeon).", "r²SCAN single point, 14 runs: from 10 s (12 atoms, 240 k-points, light settings) to 2.8 min (12 atoms, 700 k-points, spin-polarised) on 16 vCPUs, summing to 12 min.", "r²SCAN relaxation (12 atoms, 280 k-points, spin-polarised, 5 steps): 52 s on 16 vCPUs (AMD EPYC).", "r²SCAN single point with band energies, 2 runs (12 atoms, 320 k-points, bands at 434 k-points): 22 to 37 s each on 16 vCPUs (Intel Xeon).", "r²SCAN single point with density of states (12 atoms, 144 k-points, 1,152-point k-mesh for the density of states): 19 s on 16 vCPUs (Intel Xeon).", "r²SCAN+SOC single point with density of states (12 atoms, 144 k-points, 1,152-point k-mesh for the density of states): 2.1 min on 16 vCPUs (Intel Xeon).", "Together these used 4.3 vCPU-hours."]}}